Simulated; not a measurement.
{"material": "amorphous Sc₀.₆Hf₀.₄O₁.₇ on 4H-SiC", "family": "amorphous insulators on GaN and silicon carbide", "design": {"channel": "4H-SiC", "host": "Sc", "guest": "Hf", "share": 0.4, "nitrogen": 0}, "what": "one cell of amorphous Sc₀.₆Hf₀.₄O₁.₇", "formula": "Hf16Sc24O68", "method": "Quenched from the melt with the learned potential PET-MAD, which also gave the vibrations, and relaxed with its cell in r²SCAN (our DFT code). The gap with vibrations is from one snapshot, so its difference from the gap at rest is noisy. A gap is at Γ. It passes over one filled level for every 20 anions, and up to as many empty ones that are spread over fewer than ten atoms. The optical permittivity is from r²SCAN in VASP.", "check_against_measurements": {"summary": "Barriers for holes were compared with 18 photoemission values from three groups, mostly of simple oxides on GaN. A change of insulator within one group's values was 0.63 eV off, against 1.03 eV for predicting no change, but among the metal oxides alone it was hardly better than predicting no change. Barriers for electrons failed the same check (1.6 eV off, no better than no change), and oxynitrides, the interface's own dipole and the other properties are unchecked.", "properties": {"barrier for holes": {"bar": "missed, with an error in a change of 0.63 eV, where 0.5 was allowed and predicting no change gives 1.03", "least_change_taken_as_resolved": "0.65 eV"}}, "failed": {"barrier for electrons": "an error in a change of 1.63 eV, against a bar of 0.50 and 1.60 for predicting no change"}}, "known_limit": "Against 12 measured cases on GaN and SiC, ten of this method's conduction edges were within about 0.8 eV, as often high as low. MgO's was about 3 eV too low, and that of an oxide of Al and Ti 1.5 eV too high. So a change in the barrier for electrons between insulators was no better than predicting none.", "caveats": ["By our own rule, a cell is partly crystallised if its cations' strongest Bragg peak is over half a perfect crystal's. Glassy ones have 0.15 to 0.4 of it, and some lie between.", "The hybrid's gaps of these glasses can miss those of real films by about 2 eV either way. Silica's is 9.9 eV against a measured 8.9 (Afanas'ev and Stesmans, 2000), and MgO's barriers on GaN are 2.3 eV for holes and 0.1 for electrons, against a measured 1.2 and 2.8 (Supardan and colleagues, 2019)."], "quench_ps": 14.4, "partly_crystallised": false, "density_g_cm3": 5.69, "optical_permittivity_zz": 3.882, "gap_ev": {"r2scan": 4.441, "hse06": 5.607, "dielectric_dependent_pbe0": 6.438, "dielectric_dependent_pbe0_with_vibrations": 6.253}, "cations": {"Hf": {"anions_around": 6.0, "median_bond_angstrom": 2.08}, "Sc": {"anions_around": 5.667, "median_bond_angstrom": 2.088}}, "largest_force_left_ev_angstrom": 0.037, "structure_from_learned_potential": {"lattice_angstrom": [[11.353, 0.0, 0.0], [0.0, 11.353, 0.0], [0.0, 0.0, 11.353]], "sites_fractional": [["O", 0.6459, 0.683, 0.8903], ["O", 0.8477, 0.8614, 0.6278], ["Hf", 0.9802, 0.8557, 0.4701], ["O", 0.6718, 0.3145, 0.4975], ["O", 0.2845, 0.4774, 0.2407], ["O", 0.4611, 0.631, 0.3759], ["O", 0.1651, 0.489, 0.7111], ["O", 0.9717, 0.2386, 0.0934], ["O", 0.5692, 0.007, 0.1339], ["Sc", 0.7358, 0.1544, 0.4372], ["O", 0.5784, 0.766, 0.6111], ["Sc", 0.846, 0.6468, 0.2957], ["O", 0.7723, 0.8735, 0.0642], ["Sc", 0.5592, 0.3613, 0.6348], ["O", 0.5274, 0.9896, 0.6603], ["Sc", 0.8978, 0.0454, 0.6896], ["O", 0.0737, 0.4043, 0.2311], ["Sc", 0.4802, 0.6103, 0.9163], ["Sc", 0.6576, 0.7445, 0.0748], ["O", 0.7828, 0.6288, 0.124], ["O", 0.1391, 0.8666, 0.4181], ["O", 0.1942, 0.5773, 0.4416], ["Sc", 0.6337, 0.0722, 0.7808], ["Sc", 0.223, 0.5946, 0.8418], ["Sc", 0.808, 0.9584, 0.2236], ["Hf", 0.1464, 0.3077, 0.7145], ["O", 0.8824, 0.8249, 0.3272], ["O", 0.3781, 0.6941, 0.8014], ["Sc", 0.2814, 0.2042, 0.9349], ["O", 0.148, 0.0668, 0.953], ["Sc", 0.5888, 0.3467, 0.9121], ["Sc", 0.4023, 0.4377, 0.1006], ["Sc", 0.176, 0.9094, 0.8504], ["Hf", 0.1253, 0.5706, 0.2811], ["Hf", 0.0915, 0.1067, 0.1131], ["O", 0.4351, 0.3056, 0.2281], ["O", 0.6053, 0.7938, 0.2432], ["O", 0.4752, 0.7423, 0.0561], ["O", 0.2154, 0.0958, 0.5181], ["Hf", 0.7212, 0.557, 0.7935], ["O", 0.561, 0.5053, 0.0663], ["O", 0.1346, 0.7432, 0.7904], ["Sc", 0.5788, 0.6187, 0.5133], ["Hf", 0.1425, 0.8115, 0.1227], ["O", 0.0148, 0.7121, 0.5769], ["O", 0.7953, 0.0378, 0.8422], ["O", 0.9097, 0.4727, 0.6157], ["Hf", 0.2286, 0.3019, 0.2691], ["Hf", 0.8031, 0.4421, 0.4842], ["O", 0.3079, 0.9417, 0.7346], ["Hf", 0.9442, 0.6311, 0.0161], ["O", 0.736, 0.0808, 0.6161], ["O", 0.5492, 0.481, 0.8011], ["Hf", 0.3589, 0.0763, 0.6252], ["O", 0.5915, 0.2381, 0.7781], ["O", 0.6956, 0.967, 0.4049], ["O", 0.4337, 0.298, 0.9905], ["O", 0.0802, 0.1898, 0.3079], ["Sc", 0.3506, 0.5031, 0.4287], ["Sc", 0.0635, 0.5286, 0.5586], ["O", 0.4632, 0.4871, 0.5588], ["O", 0.1361, 0.317, 0.8872], ["O", 0.8949, 0.2724, 0.4435], ["O", 0.8799, 0.6511, 0.8401], ["O", 0.7962, 0.4093, 0.2686], ["O", 0.5803, 0.1483, 0.3114], ["Sc", 0.7373, 0.4439, 0.0994], ["Hf", 0.055, 0.1806, 0.494], ["O", 0.0153, 0.8065, 0.9913], ["O", 0.9131, 0.4622, 0.0564], ["O", 0.1532, 0.9636, 0.2025], ["O", 0.9664, 0.5526, 0.3875], ["O", 0.208, 0.2607, 0.095], ["Sc", 0.0689, 0.385, 0.0346], ["O", 0.4209, 0.0175, 0.4465], ["Hf", 0.4347, 0.9239, 0.036], ["Hf", 0.9698, 0.7627, 0.7366], ["O", 0.013, 0.6779, 0.1842], ["Hf", 0.435, 0.2001, 0.3965], ["O", 0.5252, 0.9317, 0.8858], ["Hf", 0.9158, 0.2811, 0.2573], ["O", 0.3145, 0.3305, 0.4216], ["O", 0.7295, 0.5959, 0.4167], ["O", 0.6864, 0.5074, 0.6226], ["O", 0.6565, 0.2727, 0.0684], ["Sc", 0.4285, 0.7223, 0.2323], ["O", 0.2641, 0.8554, 0.9993], ["O", 0.0201, 0.1823, 0.6773], ["Sc", 0.8922, 0.9451, 0.9606], ["O", 0.0004, 0.9316, 0.792], ["O", 0.3852, 0.892, 0.2409], ["O", 0.2869, 0.2008, 0.7456], ["O", 0.4595, 0.2165, 0.5717], ["Sc", 0.4632, 0.8367, 0.744], ["O", 0.1112, 0.3433, 0.5382], ["O", 0.2414, 0.698, 0.2104], ["Hf", 0.5197, 0.1844, 0.1275], ["O", 0.1001, 0.5626, 0.9778], ["O", 0.3063, 0.1366, 0.287], ["Sc", 0.2599, 0.9776, 0.3564], ["O", 0.384, 0.0912, 0.0325], ["O", 0.3334, 0.5233, 0.9655], ["O", 0.9575, 0.0284, 0.5074], ["Sc", 0.6789, 0.9114, 0.5689], ["O", 0.8212, 0.1305, 0.2769], ["O", 0.9424, 0.0097, 0.1131], ["Sc", 0.5445, 0.9556, 0.3058], ["O", 0.7471, 0.4349, 0.9085]]}, "structure_after_r2scan": {"lattice_angstrom": [[11.42, -0.223, 0.055], [-0.223, 11.364, -0.047], [0.055, -0.047, 11.298]], "sites_fractional": [["O", 0.6461, 0.6854, 0.8915], ["O", 0.8477, 0.859, 0.629], ["Hf", 0.9783, 0.8534, 0.4723], ["O", 0.6756, 0.3135, 0.4994], ["O", 0.2873, 0.4809, 0.2431], ["O", 0.4637, 0.6348, 0.3764], ["O", 0.168, 0.4895, 0.7125], ["O", 0.9744, 0.2337, 0.0937], ["O", 0.5631, 0.011, 0.1304], ["Sc", 0.7361, 0.156, 0.4377], ["O", 0.5784, 0.7672, 0.6099], ["Sc", 0.8527, 0.6418, 0.2936], ["O", 0.768, 0.8735, 0.0671], ["Sc", 0.5615, 0.3625, 0.6343], ["O", 0.5282, 0.9925, 0.6543], ["Sc", 0.9003, 0.043, 0.6927], ["O", 0.076, 0.4033, 0.2319], ["Sc", 0.4785, 0.612, 0.9135], ["Sc", 0.656, 0.7386, 0.0784], ["O", 0.7849, 0.6268, 0.1234], ["O", 0.137, 0.8651, 0.4201], ["O", 0.1973, 0.5786, 0.4441], ["Sc", 0.6377, 0.0731, 0.7781], ["Sc", 0.2225, 0.5979, 0.8439], ["Sc", 0.8054, 0.9534, 0.229], ["Hf", 0.1516, 0.307, 0.714], ["O", 0.8808, 0.821, 0.3294], ["O", 0.3781, 0.6952, 0.8013], ["Sc", 0.2801, 0.2028, 0.9344], ["O", 0.147, 0.0641, 0.9572], ["Sc", 0.5868, 0.3472, 0.9102], ["Sc", 0.4019, 0.4387, 0.0998], ["Sc", 0.1753, 0.9096, 0.8517], ["Hf", 0.1281, 0.5704, 0.284], ["Hf", 0.0915, 0.1043, 0.1193], ["O", 0.4345, 0.3093, 0.2278], ["O", 0.6028, 0.8007, 0.2425], ["O", 0.4742, 0.7436, 0.0555], ["O", 0.2142, 0.0994, 0.5179], ["Hf", 0.7189, 0.5607, 0.7948], ["O", 0.5602, 0.5109, 0.0674], ["O", 0.1314, 0.7422, 0.7918], ["Sc", 0.5843, 0.6193, 0.5099], ["Hf", 0.1421, 0.8082, 0.1213], ["O", 0.0125, 0.7108, 0.5774], ["O", 0.7967, 0.0339, 0.8435], ["O", 0.9121, 0.4688, 0.6177], ["Hf", 0.2288, 0.3035, 0.2699], ["Hf", 0.8068, 0.4434, 0.4844], ["O", 0.307, 0.9425, 0.7334], ["Hf", 0.9446, 0.6253, 0.0154], ["O", 0.7417, 0.08, 0.6175], ["O", 0.5476, 0.4799, 0.8005], ["Hf", 0.3576, 0.0782, 0.623], ["O", 0.5951, 0.2378, 0.7764], ["O", 0.6921, 0.9703, 0.404], ["O", 0.4322, 0.2984, 0.9897], ["O", 0.0794, 0.1885, 0.3063], ["Sc", 0.3519, 0.5061, 0.4305], ["Sc", 0.0665, 0.5273, 0.5627], ["O", 0.4696, 0.4853, 0.5548], ["O", 0.1373, 0.3146, 0.8867], ["O", 0.8971, 0.2721, 0.4427], ["O", 0.8795, 0.6492, 0.8419], ["O", 0.7973, 0.4067, 0.2691], ["O", 0.5762, 0.1522, 0.3092], ["Sc", 0.7351, 0.4427, 0.1012], ["Hf", 0.0544, 0.181, 0.4931], ["O", 0.0118, 0.8052, 0.9945], ["O", 0.9124, 0.4554, 0.0582], ["O", 0.1529, 0.9599, 0.202], ["O", 0.9686, 0.5491, 0.3897], ["O", 0.2097, 0.2627, 0.095], ["Sc", 0.0688, 0.3821, 0.034], ["O", 0.4158, 0.0223, 0.4457], ["Hf", 0.436, 0.9234, 0.0302], ["Hf", 0.9693, 0.7623, 0.737], ["O", 0.0146, 0.6718, 0.1852], ["Hf", 0.4327, 0.2043, 0.3947], ["O", 0.5257, 0.9326, 0.8792], ["Hf", 0.9159, 0.282, 0.2562], ["O", 0.3157, 0.3326, 0.4214], ["O", 0.7337, 0.5939, 0.4141], ["O", 0.6905, 0.5116, 0.6218], ["O", 0.6519, 0.2746, 0.0661], ["Sc", 0.4256, 0.7245, 0.2332], ["O", 0.2637, 0.8518, 0.9967], ["O", 0.0225, 0.1818, 0.6778], ["Sc", 0.8916, 0.9437, 0.9641], ["O", 0.0019, 0.9307, 0.7929], ["O", 0.3834, 0.8923, 0.2438], ["O", 0.2881, 0.2017, 0.7456], ["O", 0.4582, 0.2209, 0.5711], ["Sc", 0.4593, 0.8402, 0.7361], ["O", 0.1135, 0.3443, 0.5375], ["O", 0.2403, 0.6996, 0.2103], ["Hf", 0.5131, 0.1857, 0.1258], ["O", 0.0998, 0.5622, 0.9791], ["O", 0.3035, 0.1383, 0.2844], ["Sc", 0.2583, 0.9773, 0.3553], ["O", 0.3821, 0.0882, 0.0265], ["O", 0.3321, 0.5222, 0.9654], ["O", 0.9588, 0.0257, 0.5071], ["Sc", 0.6813, 0.9118, 0.5681], ["O", 0.8184, 0.13, 0.2763], ["O", 0.9422, 0.0058, 0.1194], ["Sc", 0.541, 0.9613, 0.3041], ["O", 0.7435, 0.4416, 0.9108]]}, "run_times": ["r²SCAN and HSE06 on the channel's crystal in our DFT code (8 atoms): 8 s on 16 vCPUs (Intel Xeon).", "melt, quench and vibrations of the glass with PET-MAD, 6 runs (108 atoms): 1,511 to 1,806 s each on 4 vCPUs (AMD EPYC).", "r²SCAN relaxation of the glass in our DFT code, 6 runs (108 atoms): 99 to 429 s each on 16 vCPUs (AMD EPYC).", "levels of the glass in our DFT code, once with HSE06 and twice with dielectric-dependent PBE0, 6 runs (108 atoms): 391 to 631 s each on 16 vCPUs (AMD EPYC).", "melt and quench of the insulator on the channel with PET-MAD, 10 runs (280 atoms): 1,026 to 1,794 s each on 16 vCPUs (AMD EPYC, Intel Xeon).", "r²SCAN relaxation of the stack in our DFT code, 10 runs (376 atoms): 230 to 771 s each on 16 vCPUs (AMD EPYC, Intel Xeon)."]}